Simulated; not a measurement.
{"title": "Diffusion of Ga through ε-TaN, by Ta vacancies", "series": ["Ga in conducting nitrides, on a metal's site", "Guests in ε-TaN, on the Ta site"], "method": "Plane-wave PAW DFT in our DFT code, in a neutral periodic cell of the ideal crystal, of fixed size, at 0 K, with no zero-point energy or spin–orbit coupling. The learned potentials PET-MAD-S 1.6 and PET-OMat-S 1.0 proposed starting structures, and give none of the values. r²SCAN relaxed them with quicker settings: a 2×2×2 k-mesh, a smearing of 0.2 eV, coarser grids, larger cores for a host's late metals, and plane waves that fade out around 390 eV. r²SCAN's energies are single points at those structures, on a 5×4×4 mesh (interpolated from a coarser one) with that cutoff at 510 eV and a search for lower electronic and magnetic states, and are extrapolated from a smearing of 0.1 eV to none. PBEsol, RPBE and optB86b-vdW gave single points on the coarse mesh, with spin only where r²SCAN has moments and with those structures stretched to each one's own lattice, and take r²SCAN's correction for the mesh. Tantalum has 13 valence electrons.", "search": "As the barrier was high, each potential led a search of its own. In the one that is kept, the potential found 33 forms and tried 176 paths between them. Over both, r²SCAN made 47 relaxations, screened the saddles that could matter by single points, and made 33 climbing-image elastic bands, from bent starts. No saddle's vibrations were calculated. The search allows one vacancy, within 6.1 Å of the guest, and at most one host atom on a wrong site, so it leaves out clusters of vacancies. This is diffusion through the perfect lattice, while in a real film grain boundaries are often much faster.", "definitions": "The migration barrier is the highest saddle of the lowest path found on which the guest can travel without end, over the defect's lowest form. The pair has to travel as a whole, so the vacancy must also get round the guest, or leave it and come back. A binding energy is positive where the two attract. The activation energies are the highest saddle over the lone guest on its site, with and without the cost of making the vacancy, and hold at low temperature while few guests are paired. But where a vacancy costs less than the binding energy, most guests on these sites are paired in equilibrium, so the one with equilibrium vacancies counts from the pair, and equals the migration barrier. Clusters aren't allowed for. A guest that prefers another sort of site has to pay that difference too. A removed host atom goes to a reservoir at either of two limits. Each is where the host meets that pure element (body-centred cubic Ta; N₂ gas) or, if that comes first, where the other element's vacancies cost nothing. Each method has its own limits, which are named as in r²SCAN. These are outer bounds, which ignore antisites, the host's other compounds and any that the guest would form. A relaxation volume is by how much the defect would swell the crystal at a fixed shape (which the bulk modulus also assumes), and directions are on the conventional cell's three axes.", "known_errors": "Against measurements, the main method's activation energies with equilibrium vacancies, taken at a pure element's chemical potential or midway between the two and not at these records' narrower limits, were 51% off on average (2.25 eV, and at worst 101% too high, for Mo in MoSi₂) for 10 cases in TiC, ZrC, NbC, NiAl, MoSi₂, TiSi₂, CoSi₂ and TiN, and 9 were too high. That misses our mark for the values. The other functionals erred alike. The cell's size and the search's limits explain a part. The rest, which wasn't tested, is probably that real samples are off stoichiometry, and diffuse by clusters of defects or along boundaries. So diffusion in a real film may be many decades faster. The barrier wasn't checked apart from the other terms. In tests, a final mesh 1.6 times as dense moved 9 barriers by 0.01 eV on average (0.4% of their size, and 0.03 eV at most), and 21 vacancies' formation energies by 0.03 eV on average (1.4% of their size, and 0.13 eV at most). Cells of twice the size moved 14 barriers by 0.09 eV on average (3.0% of their size, and 0.39 eV at most), and 12 vacancies' formation energies by 0.07 eV on average (2.3% of their size, and 0.29 eV at most). VASP in our DFT code's place moved 7 barriers by 0.01 eV on average (0.3% of their size, and 0.02 eV at most), and 4 vacancies' formation energies by 0.01 eV on average (0.3% of their size, and 0.02 eV at most). The search can miss a lower path or form. Of 53 routes that a test searched again, twice as hard and with other potentials, 4 ended with a saddle or a resting form over 0.1 eV lower, and 2 with one that much higher, by up to 23% of the barrier. Binding energies are less sure in proportion. The denser mesh moved 7 of them by 0.03 eV on average (9% of their size, and 0.06 eV at most), and the larger cells moved 10 by 0.04 eV (10%, and 0.14 eV at most).", "host": {"name": "ε-TaN", "structure": "the hexagonal ε phase", "space_group": "P-62m (189)", "r²SCAN lattice constants, Å": [5.201, 5.201, 2.909], "r²SCAN bulk modulus, GPa": 324, "supercell": "270 sites, at least 14.55 Å from their images", "formation energy, eV per atom": {"r²SCAN": -1.35, "PBEsol": -1.34, "RPBE": -0.98, "optB86b-vdW": -1.34}, "r²SCAN mean Bader charges, e": {"Ta": 1.72, "N": -1.72}, "r²SCAN chemical potentials, in eV from the pure elements'": {"Ta-rich": {"Ta": 0.0, "N": -2.7}, "N-rich": {"Ta": -2.7, "N": 0.0}}}, "values": {"migration barrier, eV": {"r²SCAN": 3.96, "PBEsol": 3.88, "RPBE": 3.88, "optB86b-vdW": 3.88}, "vacancy's formation energy, eV": {"against pure Ta": {"r²SCAN": 2.78, "PBEsol": 2.95, "RPBE": 2.15, "optB86b-vdW": 2.82}, "Ta-rich": {"r²SCAN": 2.78, "PBEsol": 2.95, "RPBE": 2.15, "optB86b-vdW": 2.82}, "N-rich": {"r²SCAN": 0.08, "PBEsol": 0.26, "RPBE": 0.19, "optB86b-vdW": 0.14}}, "activation energy with equilibrium vacancies, eV": {"Ta-rich": {"r²SCAN": 6.85, "PBEsol": 7.14, "RPBE": 6.02, "optB86b-vdW": 6.87}, "N-rich": {"r²SCAN": 4.15, "PBEsol": 4.45, "RPBE": 4.06, "optB86b-vdW": 4.19}}, "binding energy of the lowest pair, eV": {"r²SCAN": -0.1, "PBEsol": -0.31, "RPBE": 0.01, "optB86b-vdW": -0.17}, "activation energy at a fixed concentration of vacancies, eV": {"r²SCAN": 4.07, "PBEsol": 4.19, "RPBE": 3.87, "optB86b-vdW": 4.05}, "the path's highest hop that moves the guest": {"in which": "the guest moves 3.61 Å", "its top over the lowest pair, eV": {"r²SCAN": 1.22, "PBEsol": 0.65, "RPBE": 1.17, "optB86b-vdW": 0.82}}, "directions": "That barrier is for travel along [0 0 1] or any equivalent. A vacancy that goes further than 6.1 Å from the guest wasn't tried, and might open more directions at that barrier.", "migration barrier within the (0 0 1) plane or any equivalent (an upper bound), eV": {"r²SCAN": 4.44, "PBEsol": 4.37, "RPBE": 4.33, "optB86b-vdW": 4.37}, "migration barrier in all three dimensions (an upper bound), eV": {"r²SCAN": 5.42, "PBEsol": 5.18, "RPBE": 5.25, "optB86b-vdW": 5.23}, "agreement": "r²SCAN, PBEsol, RPBE and optB86b-vdW put the migration barrier from 3.88 to 3.96 eV, a spread of 2% of r²SCAN's value."}, "rates": {"about": "Each is log₁₀ of a rate in s⁻¹, as ν exp(−E/kT) with that functional's energy. ν is 3 THz, the frequency in a sine-shaped well of the limiting hop's r²SCAN height, length and mass. That leaves out the entropy and the number of equivalent hops, which can add two or more decades, and an error of 0.1 eV is 0.75 decades at 400 °C.", "one pair's passages over the highest saddle": {"100 °C": {"r²SCAN": -41.1, "PBEsol": -40.0, "RPBE": -39.9, "optB86b-vdW": -40.0}, "400 °C": {"r²SCAN": -17.2, "PBEsol": -16.6, "RPBE": -16.6, "optB86b-vdW": -16.6}, "800 °C": {"r²SCAN": -6.1, "PBEsol": -5.8, "RPBE": -5.7, "optB86b-vdW": -5.8}}}, "the lowest form, in r²SCAN": {"form": "The guest lies off the sites, 1.55 Å from the nearest. Empty sites: Ta (1.5 Å from the guest), Ta (1.6 Å from the guest).", "guest's nearest atoms' distances, Å": {"N": [1.86, 1.86]}, "guest's Bader charge, e": 1.12, "guest's Bader volume, Å³": 11.2, "guest's moment, μB": 0.0, "relaxation volume, Å³": -0.6, "atoms around the guest (x y z from it, Å)": "N -1.00 0.00 -1.57; N -1.00 0.00 1.57; N 1.24 -1.78 -1.51; N 1.24 -1.78 1.51; N 1.24 1.78 -1.50; N 1.24 1.79 1.51; Ta 2.24 0.00 1.48; Ta 2.24 0.00 -1.48; Ta -0.39 -1.52 2.85; Ta -0.39 -1.52 -2.85; Ta -0.39 1.53 -2.85; Ta -0.39 1.53 2.85; Ta -2.99 0.00 1.45; Ta -2.99 0.00 -1.45; N -1.45 -2.76 -1.50; N -1.45 -2.76 1.50; N -1.45 2.76 -1.50; N -1.45 2.76 1.50"}, "the highest saddle, in r²SCAN": {"on a hop in which": "an atom of Ta moves 3.37 Å", "that atom's nearest atoms' distances, Å": {"N": [1.93, 2.09, 2.21, 2.23]}, "guest's nearest atoms' distances, Å": {"N": [1.98, 2.07, 2.07], "Ta": [2.52]}, "guest's Bader charge, e": 0.72, "guest's Bader volume, Å³": 11.7, "guest's moment, μB": 0.0, "relaxation volume, Å³": -2.2, "atoms around the guest (x y z from it, Å)": "N -1.02 1.61 -0.53; N 1.98 -0.21 -0.59; N -0.90 -1.74 -0.68; Ta 0.01 -0.15 2.51; Ta 0.25 -1.30 -2.36; Ta 0.00 2.86 0.94; N 1.56 2.55 -0.52; Ta 2.59 1.33 0.94; N -1.02 1.62 2.41; Ta -2.60 1.36 0.93; Ta -2.56 -1.63 0.90; N 2.05 -0.16 2.41; N -3.15 -0.14 -0.53; N -0.99 -1.92 2.36; Ta 0.05 -3.15 0.82; Ta 2.64 -1.66 0.95; N 1.67 -2.85 -0.49; Ta -0.03 2.86 -1.99"}, "path": {"about": "Energies here are r²SCAN's with the quicker settings, over form A, which is the lowest with the final ones. These hops can be repeated without end, and each round advances the guest by 2.91 Å along [0 0 1] on average.", "forms": {"A": {"energy, eV": 0.0, "form": "The guest lies off the sites, 1.55 Å from the nearest. Empty sites: Ta (1.5 Å from the guest), Ta (1.6 Å from the guest)."}, "B": {"energy, eV": 0.23, "form": "The guest is on a site of Ta, 0.35 Å from its centre. Empty site: Ta (3.1 Å from the guest)."}, "C": {"energy, eV": 0.36, "form": "The guest is on a site of Ta, 0.35 Å from its centre. Empty site: Ta (3.3 Å from the guest)."}}, "hops": [{"from": "B", "to": "B", "in which": "an atom of Ta moves 2.7 Å", "top, eV": 4.04}, {"from": "B", "to": "C", "in which": "an atom of Ta moves 3.37 Å", "top, eV": 4.08}, {"from": "C", "to": "C", "in which": "the guest moves 3.61 Å", "top, eV": 1.34}, {"from": "C", "to": "B", "in which": "an atom of Ta moves 3.37 Å", "top, eV": 4.08}]}, "run_times": ["r²SCAN relaxation of the perfect supercell, in our DFT code (270 atoms): 568 s on 16 vCPUs (AMD EPYC).", "r²SCAN single points at the full cutoff, on the fine mesh with a search for lower electronic states, and on the coarse mesh, in our DFT code, 2 runs (269 to 270 atoms): 63 to 91 s each on one H200.", "single points in PBEsol, RPBE, optB86b-vdW, in our DFT code, 2 runs (269 to 270 atoms): 1,193 to 1,600 s each on 8 vCPUs (AMD EPYC, Intel Xeon).", "relaxations of a reference crystal or molecule in each functional, in our DFT code, 8 runs (1 to 8 atoms): 5 to 84 s each on 8 vCPUs (AMD EPYC, Intel Xeon).", "a search for forms and paths with the learned potential PET-OMat-S 1.0, which only proposes structures (269 atoms): 3,881 s on 8 vCPUs (Intel Xeon).", "a stretch of the search for the lowest path, which is many r²SCAN relaxations and elastic bands, in our DFT code, 2 runs (269 atoms): 1,049 to 2,290 s each on one H100.", "a search for forms and paths with the learned potential PET-MAD-S 1.6, which only proposes structures (269 atoms): 4,766 s on 16 vCPUs (Intel Xeon).", "r²SCAN single points at the full cutoff, on the fine mesh with a search for lower electronic states, and on the coarse mesh, in our DFT code, 9 runs (269 to 270 atoms): 78 to 116 s each on one H100.", "single points in PBEsol, RPBE, optB86b-vdW, in our DFT code, 2 runs (269 to 270 atoms): 23 to 218 s each on one H100.", "a search for single sites' forms with the learned potential PET-OMat-S 1.0, which only proposes structures, 2 runs (269 to 270 atoms): 548 to 2,452 s each on 4 vCPUs (AMD EPYC, Intel Xeon).", "r²SCAN relaxations of one site, in our DFT code, 2 runs (269 to 270 atoms): 926 to 1,953 s each on 8 vCPUs (AMD EPYC)."]}